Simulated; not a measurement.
{"step": "Hacac* → acac* + H*", "abbreviations": {"Hacac": "acetylacetone (enol), C5H8O2", "acac": "acetylacetonate, C5H7O2"}, "face": "Ir(100)", "about": "Part of a network of reactions for the thermal atomic layer deposition of Ir on itself. The slab was cut from the crystal at rev-vdW-DF2's lattice (a = 3.859 Å), and is 7.7 Å thick, with its lowest 60% of atoms held. In rev-vdW-DF2 its surface energy is 22% above that of the lowest face that was tried, (111). In rev-vdW-DF2's tests of this slab with Cl, CO and an adatom, a finer k-mesh than the energies' moved an energy of adsorption by up to 0.009 eV (0.5%), a wider cell (where the site was the same) by 0.02 eV (0.9%), and more held layers by 0.06 eV (3.3%), where the percentages are of those energies' mean size. This face is as it was cut. A real clean Ir(100) takes on a denser, nearly hexagonal top layer, which many adsorbates undo, and which wasn't calculated.", "method": "Plane-wave PAW DFT in our DFT code. rev-vdW-DF2 made the structures and vibrations, from starts that learned potentials proposed, and r²SCAN+rVV10, optB88-vdW and RPBE are single points on those structures. optB88-vdW is close kin to rev-vdW-DF2, so their agreement shows little, and RPBE has no dispersion, so it binds large fragments too weakly. A star marks what is adsorbed. Each fragment is alone in its cell on a clean face, where a film that grows is crowded and rough. Energies are electronic, with no zero-point energy unless they say so. The slab is Ir80, with its lowest 48 atoms held, in a cell of 1.19 nm² by 25 Å, with a dipole correction. Its k-mesh is 2×2 shifted for structures and 3×3 shifted for energies, which are extrapolated from a Gaussian smearing of 0.2 eV. Each energy had a search for lower electronic states. rev-vdW-DF2's also tested for a magnet, and the other methods have spin only where it found one. Wavenumbers are with the slab held still, so by the reduced mass the stretch of a bond to one of its atoms is too low, by up to about half where that atom is much the lighter. Reactants and products are each at their lowest found, and apart, from runs that aren't among those timed here. Free molecules and solids were relaxed in rev-vdW-DF2 too, in cells and meshes of their own, and each method has one cutoff for them and the slab. Atoms count as bonded within 1.22 times the sum of their covalent radii plus 0.1 Å, and hollows of different stacking aren't told apart.", "search": "The learned potential PET-MAD began 18 scans and 40 guesses with the bonds half made, and refined the lowest, which it also tried at 24 other places. Another learned potential climbed from 32 copies of the lowest tops. DFT tried 4 of the lowest paths, and a lower one may exist. Moves between sites and conformers are taken to be faster than the step. One calculator jumped between all these structures, which is the likely cause of any warning on its trajectory's energy.", "known_errors": ["Against 15 barriers of small molecules on Ru, Rh, Ir and NiAl, derived from measurements (three are those of functionals that match molecular beams, one of them RPBE), the mean absolute error was 0.41 eV (46% of the mean size) in rev-vdW-DF2, 0.50 (55%) in r²SCAN+rVV10, 0.35 (39%) in optB88-vdW and 0.16 (18%) in RPBE. On average rev-vdW-DF2 put the 7 from the gas 0.56 eV (77%) too low, the 5 splittings on the surface 0.29 eV (31%) too low and the 3 recombinations 0.28 eV (22%) too high. In rev-vdW-DF2, 29 differences between them of over 0.2 eV (0.87 on average) were 58% off, and 86% had the right sign. So rev-vdW-DF2 missed our pass mark (0.2 eV and 25%, with differences under 50% off and 85% right in sign). RPBE met it. Trends between faces are barely tested. No measured case had a halogen, a precursor or a large ligand, or was on Mo or a silicide.", "A random 162 steps were searched again on PET-MAD alone, about three times as hard and from another seed. In rev-vdW-DF2 its top was over 0.1 eV lower (about 14% of a typical barrier) in 24, and that much higher in 11. Only 10 of the lower ones were converged saddles that lead to the products, and those were at most 0.5 eV lower.", "As a test of the program alone, VASP made r²SCAN+rVV10 single points on the same structures for 1099 steps of smaller fragments without spin. Its barriers differed from our DFT code's by a mean 0.004 eV (0.6% of their mean size), and by at most 0.03."], "outcome": "The top is a saddle that was converged on DFT's forces, with a negative curvature along its mode. DFT relaxations from its two sides gave the structures before and after it. Those could stop at 0.05 eV/Å, so either may be a shelf and no true minimum.", "top_above_the_reactants_eV": {"rev-vdW-DF2": 0.86, "r²SCAN+rVV10": 0.91, "optB88-vdW": 0.88, "RPBE": 0.84, "range": "0.07 eV, 8% of their mean size (0.05 eV without RPBE)"}, "top_above_the_free_molecule_eV": {"rev-vdW-DF2": -1.39, "r²SCAN+rVV10": -1.83, "optB88-vdW": -1.3, "RPBE": 0.47, "range": "2.30 eV, 184% of their mean size (0.53 eV without RPBE)", "signs": "differ, but only by RPBE's"}, "reaction_energy_eV": {"rev-vdW-DF2": -0.12, "r²SCAN+rVV10": -0.19, "optB88-vdW": -0.12, "RPBE": -0.16, "range": "0.07 eV, 47% of their mean size (0.07 eV without RPBE)", "signs": "agree"}, "rates": {"about": "By transition-state theory, at kT/h over the highest in free energy of the top and the two sides, with no tunnelling, diffusion or count of equivalent paths. Where two fragments meet, a constant is per site, and is to be multiplied by both coverages. The adsorbate's atoms vibrate harmonically on a rigid slab, with imaginary modes and those under 50 cm⁻¹ raised to that, which understates the entropy of what is loosely bound.", "°C": [200, 300, 400], "forward": {"rev-vdW-DF2_zero_point_change_to_the_top_eV": -0.18, "rev-vdW-DF2_prefactor_over_the_top_at_300_°C_per_s": "1.6e+13", "log10_rate_constant_per_s": {"rev-vdW-DF2": [5.8, 7.2, 8.2], "r²SCAN+rVV10": [5.3, 6.7, 7.8], "optB88-vdW": [5.6, 7.0, 8.0], "RPBE": [6.0, 7.4, 8.3], "range": [0.7, 0.7, 0.5], "range_without_RPBE": [0.5, 0.5, 0.4]}}, "backward": {"rev-vdW-DF2_zero_point_change_to_the_top_eV": -0.05, "rev-vdW-DF2_prefactor_over_the_top_at_300_°C_per_s": "7.8e+12", "log10_rate_constant_per_s": {"rev-vdW-DF2": [2.9, 4.7, 5.9], "r²SCAN+rVV10": [1.6, 3.6, 5.0], "optB88-vdW": [2.7, 4.5, 5.8], "RPBE": [2.6, 4.5, 5.7], "range": [1.3, 1.1, 0.9], "range_without_RPBE": [1.3, 1.1, 0.9]}}, "from_the_gas": {"about": "Of an ideal gas that is trapped at every collision, and then either leaves or takes this step, on 15 sites a nm².", "collisions_per_site_and_s_at_10_Pa": [8100.0, 7300.0, 6800.0], "log10_chance_per_collision": {"rev-vdW-DF2": [0.0, 0.0, 0.0], "r²SCAN+rVV10": [0.0, 0.0, 0.0], "optB88-vdW": [0.0, 0.0, 0.0], "RPBE": [-10.3, -9.6, -9.1], "range": [10.3, 9.6, 9.1], "range_without_RPBE": [0.0, 0.0, 0.0]}}}, "in_rev-vdW-DF2": {"apart": {"Hacac*": "C to 1 Ir (×2); O to 1 Ir (×2); C to 2 Ir", "acac*": "C to 1 Ir (×2); O to 1 Ir (×2); C to 2 Ir", "H*": "H to 2 Ir"}, "along_the_path": {"before": {"eV_against_the_top_on_the_structures_mesh": -0.54, "parting_O14–H15_Å": 0.98, "bonded": "C to 1 Ir (×2); O to 1 Ir (×2); C to 2 Ir"}, "top": {"eV_against_the_top_on_the_structures_mesh": 0.0, "parting_O14–H15_Å": 1.33, "bonded": "C to 1 Ir (×2); O to 1 Ir (×2); C to 2 Ir; H to 1 Ir"}, "after": {"eV_against_the_top_on_the_structures_mesh": -0.91, "parting_O14–H15_Å": 3.02, "bonded": "C to 1 Ir (×2); O to 1 Ir (×2); C to 2 Ir; H to 1 Ir"}}, "at_the_top": {"bonds_to_the_slab_Å": {"C5–Ir(s)": [2.19], "O6–Ir(s)": [2.0], "C7–Ir(s)": [2.33, 2.49], "C9–Ir(s)": [2.13], "O14–Ir(s)": [2.16], "H15–Ir(s)": [1.91]}, "own_bonds_Å": {"C1–C5": 1.52, "C5–O6": 1.36, "C5–C7": 1.48, "C7–C9": 1.47, "C9–C10": 1.51, "C9–O14": 1.39}, "bader_charge_e": -0.49, "bader_charges_e": {"C1": 0.03, "C5": 0.52, "O6": -0.95, "C7": -0.12, "C9": 0.44, "C10": 0.03, "O14": -0.94}, "work_function_eV": {"clean": 5.81, "with_it": 5.07}, "d_band_centre_of_the_bonded_atoms_when_clean_eV": -2.02, "largest_move_of_a_slab_atom_Å": 0.11, "wavenumbers_cm-1": "1394i 96 124 144 173 197 215 240 244 284 319 331 373 432 462 548 588 626 768 829 898 924 936 976 983 995 1006 1071 1137 1179 1221 1339 1346 1354 1408 1410 1417 1419 2909 2920 2967 2986 3030 3031 3062", "structure_Å": "C1 0.00 0.00 3.06; H2 -1.10 0.01 3.08; H3 0.38 -0.25 4.07; H4 0.37 1.00 2.80; C5 0.54 -1.02 2.08; O6 1.89 -0.99 1.99; C7 -0.16 -2.32 2.03; H8 -1.16 -2.27 2.46; C9 0.38 -3.69 2.08; C10 -0.31 -4.65 3.03; H11 -1.40 -4.52 3.01; H12 -0.08 -5.69 2.74; H13 0.07 -4.49 4.05; O14 1.76 -3.91 2.04; H15 1.97 -5.10 1.50; Ir(s) -0.32 -0.79 0.08; Ir(s) 2.44 -0.80 0.07; Ir(s) -0.36 -3.59 0.09; Ir(s) 2.47 -3.56 0.03; Ir(s) 2.40 -6.25 0.03"}}, "notes": ["No barrier was sought between the gas and its adsorbed state."], "run_times": ["a search for a fragment's poses with the learned potential PET-MAD (95 atoms): 1,006 s on 16 vCPUs (AMD EPYC).", "a search for a step's saddles with the learned potential PET-MAD (95 atoms): 1,760 s on 16 vCPUs (AMD EPYC).", "rev-vdW-DF2 search for a saddle and its ends in our DFT code, with the learned potential PET-MAD choosing the steps, 2 runs (95 atoms): 646 to 1,389 s each on 16 vCPUs (Intel Xeon).", "rev-vdW-DF2 relaxation of a slab in our DFT code (80 atoms): 58 s on 16 vCPUs (Intel Xeon).", "rev-vdW-DF2 single point on a slab in our DFT code, with a search for lower electronic states, 3 runs (80 to 95 atoms): 29 to 641 s each on 16 vCPUs (AMD EPYC, Intel Xeon).", "r²SCAN+rVV10 single point on a slab in our DFT code, with a search for lower electronic states, 2 runs (80 to 95 atoms): 193 to 328 s each on 16 vCPUs (AMD EPYC, Intel Xeon).", "optB88-vdW single point on a slab in our DFT code, with a search for lower electronic states, 2 runs (80 to 95 atoms): 49 to 86 s each on 16 vCPUs (AMD EPYC).", "RPBE single point on a slab in our DFT code, with a search for lower electronic states, 2 runs (80 to 95 atoms): 56 to 61 s each on 16 vCPUs (AMD EPYC).", "searches for saddles and their ends with a learned potential, and not DFT (95 atoms): 7 s on one shared H100.", "rev-vdW-DF2 force constants of an adsorbate by finite differences in our DFT code, 3 runs (95 atoms): 730 to 1,025 s each on 16 vCPUs (AMD EPYC)."]}